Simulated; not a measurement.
{"formula": "Sc8IrZn2", "space_group": "C2/m", "property": "electric field gradients and quadrupole couplings", "method": {"name": "r²SCAN", "program": "dft", "known_error": "These runs use the DFT code's usual PAW data, as the ground state did."}, "notes": ["The gradients are for atoms at rest. Vzz is the tensor's principal value of largest size. A coupling is the size of eQVzz/h, for the isotope's tabulated quadrupole moment Q (Stone, IAEA, INDC(NDS)-0833, 2021). A site's number counts its element's sites in the structure's order.", "Spin–orbit coupling is left out, which can move the gradients at and beside Ir. In our tests it moved some heavy elements' by next to nothing, and Bi's in Bi₂Se₃ by over half.", "The gradients are those of the magnetic state, whose order, uneven filling of the orbitals or slight distortion can give a site a gradient or an asymmetry that the structure's symmetry forbids. Where it makes a site's atoms differ, the largest is given. An NQR line leaves out the hyperfine field of that order, which would split it."], "caution": "Some of these results are doubtful; see the notes after them.", "structure": {"cell": {"a": 16.078, "b": 4.808, "c": 6.357, "beta": 110.28}, "sites": [["Sc", "4i", 0.0919, 0, 0.44], ["Sc", "4i", 0.1624, 0, 0.9671], ["Sc", "4i", 0.3044, 0, 0.7002], ["Sc", "4i", 0.4771, 0, 0.215], ["Ir", "2a", 0, 0, 0], ["Zn", "4i", 0.3213, 0, 0.2973]], "relaxed_in": "r²SCAN", "starting_structure": "a calculated one from the Alexandria database"}, "values": {"sites": {"Sc1": {"Vzz_1e21_V_per_m2": -2.1, "asymmetry": 0.44, "isotope": "45Sc", "quadrupole_coupling_size_MHz": 11.2, "highest_NQR_line_MHz": 2.35}, "Sc2": {"Vzz_1e21_V_per_m2": -3.29, "asymmetry": 0.28, "isotope": "45Sc", "quadrupole_coupling_size_MHz": 17.5, "highest_NQR_line_MHz": 3.72}, "Sc3": {"Vzz_1e21_V_per_m2": -1.04, "asymmetry": 0.02, "isotope": "45Sc", "quadrupole_coupling_size_MHz": 5.54, "highest_NQR_line_MHz": 1.19}, "Sc4": {"Vzz_1e21_V_per_m2": -2.54, "asymmetry": 0.95, "isotope": "45Sc", "quadrupole_coupling_size_MHz": 13.5, "highest_NQR_line_MHz": 2.61}, "Ir": {"Vzz_1e21_V_per_m2": -19.6, "asymmetry": 0.26, "Vzz_axis": "along b", "isotope": "191Ir", "quadrupole_coupling_size_MHz": 386, "highest_NQR_line_MHz": 195}, "Zn": {"Vzz_1e21_V_per_m2": -4.36, "asymmetry": 0.36, "isotope": "67Zn", "quadrupole_coupling_size_MHz": 12.9, "highest_NQR_line_MHz": 3.77}}}, "ground_state": {"method": "r²SCAN", "program": "dft", "energy_above_hull_meV_per_atom": 39, "magnetic_order": "ferromagnetic", "kind_of_order_is_decided_in_this_method": false}, "notes_on_the_results": {"notes": ["By Löwdin's projections in the DFT code, Ir's d orbitals hold 8.10 electrons, and dxy + dx²−y² − (dxz + dyz)/2 − dz² is −0.03, with z along the axis of Vzz. These counts move charge from anions to cations, so they compare only between sites with like neighbours, and to about 0.03 electron. A positive imbalance makes Vzz more positive, but uneven p orbitals, which aren't counted, often outweigh it.", "The gradient at Ir is less sure than the known error says.", "At Sc1, Sc2, Sc3, Sc4 and Zn, a coarser mesh of k-points may change the gradient by up to a quarter, or by 0.04 × 10²¹ V/m² where it is small.", "Where the asymmetry is near 1, Vzz's sign and axis say little.", "The remaining notes are on the crystal's structure and ground state.", "The magnetic order is undecided, since the lowest states are too close to rank with confidence. DFT often gives a metal weak moments that the real one lacks, so this one's may not be real."]}, "run_times": {"this_property": ["r²SCAN single point with electric field gradients (11 atoms, 960 k-points, spin-polarised): 3.1 min on 16 vCPUs (Intel Xeon).", "r²SCAN single point with electric field gradients on a coarser k-mesh as a check (11 atoms, 384 k-points, spin-polarised): 69 s on 16 vCPUs (Intel Xeon).", "r²SCAN single point (11 atoms, 384 k-points, spin-polarised): 53 s on 16 vCPUs (AMD EPYC).", "Together these used 82 vCPU-minutes."]}}